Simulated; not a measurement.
{"formula": "Sr2GeSe4", "space_group": "Ama2", "property": "infrared spectrum", "method": {"name": "r²SCAN+rVV10, from the harmonic vibrations at Γ and the Born charges, with the response to a field in r²SCAN", "program": "dft", "known_error": "In our tests of r²SCAN on 200 measured infrared and Raman lines of 41 crystals, half of the frequencies were within 1.6% and nine in ten within 7%, soft ones worst, but no intensity was compared with a measurement."}, "notes": ["By symmetry, the optical modes are 8A2, seen in Raman spectra alone; and 11A1 + 8B1 + 12B2, seen in both Raman and infrared spectra.", "Only a few kinds of bond are examined in naming a mode's motion, so it may also stretch others.", "The lines are at their harmonic, transverse frequencies. Stability away from Γ wasn't calculated. Intensities are areas, averaged over directions and for a mole of the formula as it's written. A relative one has the largest as 100, and is null where symmetry forbids the line. Brackets give the direction of the field that is absorbed. Only the main shares of the kinetic energy are given.", "The remaining notes are on the crystal's structure and ground state.", "The gap in r²SCAN+rVV10 is typically 20 to 30% too narrow, by our tests."], "caution": "Some of these results are doubtful; see the notes after them.", "structure": {"cell": {"a": 10.277, "b": 10.537, "c": 7.426}, "sites": [["Sr", "4a", 0, 0, 0], ["Sr", "4b", 0.25, 0.1921, 0.4456], ["Ge", "4b", 0.25, 0.2749, 0.9635], ["Se", "4b", 0.25, 0.0763, 0.8119], ["Se", "4b", 0.25, 0.4312, 0.7342], ["Se", "8c", 0.0605, 0.2828, 0.1435]], "relaxed_in": "r²SCAN+rVV10", "starting_structure": "a measured one from the Crystallography Open Database"}, "values": {"infrared_active_lines": 31, "strongest_line_cm-1": 184, "its_intensity_km_per_mol": 202, "total_intensity_km_per_mol": 1274, "highest_polar_longitudinal_frequency_cm-1": 293, "lines": [{"frequency_cm-1": 39, "symmetry": "A2", "relative_intensity": null, "raman_active": true, "kinetic_energy": "Sr 63%, Se 36%"}, {"frequency_cm-1": 49, "symmetry": "B1 (∥ a)", "relative_intensity": 11, "raman_active": true, "kinetic_energy": "Sr 58%, Se 40%"}, {"frequency_cm-1": 50, "symmetry": "A1 (∥ c)", "relative_intensity": 2, "raman_active": true, "kinetic_energy": "Se 72%, Ge 21%", "motion": "shifts GeSe₄ groups"}, {"frequency_cm-1": 51, "symmetry": "A2", "relative_intensity": null, "raman_active": true, "kinetic_energy": "Sr 62%, Se 38%"}, {"frequency_cm-1": 59, "symmetry": "B2 (∥ b)", "relative_intensity": 0, "raman_active": true, "kinetic_energy": "Se 60%, Sr 21%, Ge 19%", "motion": "shifts GeSe₄ groups"}, {"frequency_cm-1": 65, "symmetry": "A1 (∥ c)", "relative_intensity": 4, "raman_active": true, "kinetic_energy": "Sr 61%, Se 37%"}, {"frequency_cm-1": 70, "symmetry": "B2 (∥ b)", "relative_intensity": 15, "raman_active": true, "kinetic_energy": "Sr 47%, Se 46%"}, {"frequency_cm-1": 78, "symmetry": "B1 (∥ a)", "relative_intensity": 0, "raman_active": true, "kinetic_energy": "Sr 52%, Se 48%"}, {"frequency_cm-1": 84, "symmetry": "A1 (∥ c)", "relative_intensity": 17, "raman_active": true, "kinetic_energy": "Sr 61%, Se 36%"}, {"frequency_cm-1": 85, "symmetry": "A2", "relative_intensity": null, "raman_active": true, "kinetic_energy": "Se 61%, Ge 32%", "motion": "shifts GeSe₄ groups"}, {"frequency_cm-1": 94, "symmetry": "B2 (∥ b)", "relative_intensity": 33, "raman_active": true, "kinetic_energy": "Sr 61%, Se 33%"}, {"frequency_cm-1": 98, "symmetry": "B1 (∥ a)", "relative_intensity": 6, "raman_active": true, "kinetic_energy": "Se 62%, Sr 33%"}, {"frequency_cm-1": 103, "symmetry": "B1 (∥ a)", "relative_intensity": 15, "raman_active": true, "kinetic_energy": "Se 63%, Sr 26%"}, {"frequency_cm-1": 105, "symmetry": "A2", "relative_intensity": null, "raman_active": true, "kinetic_energy": "Se 92%"}, {"frequency_cm-1": 110, "symmetry": "A2", "relative_intensity": null, "raman_active": true, "kinetic_energy": "Se 67%, Sr 31%", "motion": "turns GeSe₄ groups"}, {"frequency_cm-1": 117, "symmetry": "B2 (∥ b)", "relative_intensity": 5, "raman_active": true, "kinetic_energy": "Sr 50%, Se 50%"}, {"frequency_cm-1": 117, "symmetry": "A1 (∥ c)", "relative_intensity": 8, "raman_active": true, "kinetic_energy": "Sr 52%, Se 42%"}, {"frequency_cm-1": 121, "symmetry": "B2 (∥ b)", "relative_intensity": 13, "raman_active": true, "kinetic_energy": "Se 61%, Sr 21%, Ge 18%", "motion": "bends GeSe₄ groups"}, {"frequency_cm-1": 128, "symmetry": "B1 (∥ a)", "relative_intensity": 5, "raman_active": true, "kinetic_energy": "Se 63%, Sr 32%"}, {"frequency_cm-1": 128, "symmetry": "A1 (∥ c)", "relative_intensity": 5, "raman_active": true, "kinetic_energy": "Se 52%, Sr 32%, Ge 16%"}, {"frequency_cm-1": 131, "symmetry": "B1 (∥ a)", "relative_intensity": 6, "raman_active": true, "kinetic_energy": "Se 78%, Sr 19%", "motion": "bends GeSe₄ groups"}, {"frequency_cm-1": 132, "symmetry": "B2 (∥ b)", "relative_intensity": 17, "raman_active": true, "kinetic_energy": "Se 69%, Sr 29%", "motion": "bends GeSe₄ groups"}, {"frequency_cm-1": 134, "symmetry": "A1 (∥ c)", "relative_intensity": 0, "raman_active": true, "kinetic_energy": "Se 77%, Sr 19%", "motion": "bends GeSe₄ groups"}, {"frequency_cm-1": 138, "symmetry": "B2 (∥ b)", "relative_intensity": 6, "raman_active": true, "kinetic_energy": "Se 50%, Sr 43%"}, {"frequency_cm-1": 139, "symmetry": "A2", "relative_intensity": null, "raman_active": true, "kinetic_energy": "Se 79%, Sr 20%", "motion": "bends GeSe₄ groups"}, {"frequency_cm-1": 143, "symmetry": "A1 (∥ c)", "relative_intensity": 23, "raman_active": true, "kinetic_energy": "Se 86%", "motion": "bends GeSe₄ groups"}, {"frequency_cm-1": 152, "symmetry": "A2", "relative_intensity": null, "raman_active": true, "kinetic_energy": "Se 88%", "motion": "bends GeSe₄ groups"}, {"frequency_cm-1": 153, "symmetry": "B2 (∥ b)", "relative_intensity": 11, "raman_active": true, "kinetic_energy": "Sr 53%, Se 43%"}, {"frequency_cm-1": 180, "symmetry": "B1 (∥ a)", "relative_intensity": 83, "raman_active": true, "kinetic_energy": "Sr 50%, Se 48%"}, {"frequency_cm-1": 184, "symmetry": "A1 (∥ c)", "relative_intensity": 100, "raman_active": true, "kinetic_energy": "Se 66%, Sr 31%"}, {"frequency_cm-1": 191, "symmetry": "B2 (∥ b)", "relative_intensity": 21, "raman_active": true, "kinetic_energy": "Se 62%, Sr 37%"}, {"frequency_cm-1": 202, "symmetry": "A1 (∥ c)", "relative_intensity": 0, "raman_active": true, "kinetic_energy": "Se 99%", "motion": "stretches Ge–Se symmetrically"}, {"frequency_cm-1": 206, "symmetry": "B2 (∥ b)", "relative_intensity": 0, "raman_active": true, "kinetic_energy": "Se 94%", "motion": "stretches Ge–Se symmetrically"}, {"frequency_cm-1": 262, "symmetry": "A1 (∥ c)", "relative_intensity": 11, "raman_active": true, "kinetic_energy": "Ge 62%, Se 38%", "motion": "stretches Ge–Se antisymmetrically"}, {"frequency_cm-1": 263, "symmetry": "B2 (∥ b)", "relative_intensity": 66, "raman_active": true, "kinetic_energy": "Ge 58%, Se 41%", "motion": "stretches Ge–Se antisymmetrically"}, {"frequency_cm-1": 273, "symmetry": "B1 (∥ a)", "relative_intensity": 79, "raman_active": true, "kinetic_energy": "Ge 59%, Se 41%", "motion": "stretches Ge–Se antisymmetrically"}, {"frequency_cm-1": 279, "symmetry": "A1 (∥ c)", "relative_intensity": 63, "raman_active": true, "kinetic_energy": "Ge 61%, Se 39%", "motion": "stretches Ge–Se antisymmetrically"}, {"frequency_cm-1": 283, "symmetry": "B2 (∥ b)", "relative_intensity": 5, "raman_active": true, "kinetic_energy": "Ge 63%, Se 36%", "motion": "stretches Ge–Se antisymmetrically"}, {"frequency_cm-1": 286, "symmetry": "A2", "relative_intensity": null, "raman_active": true, "kinetic_energy": "Ge 61%, Se 38%", "motion": "stretches Ge–Se antisymmetrically"}]}, "ground_state": {"method": "r²SCAN+rVV10", "program": "dft", "energy_above_hull_meV_per_atom": 0, "magnetic_order": "none"}, "notes_on_the_results": {"notes": ["The second strongest line, at 180 cm⁻¹, is 83% as strong as the strongest, so a small error could make them change places.", "The Born charges, as means over directions and each element's atoms, are 2.53 for Sr, 2.62 for Ge and −1.92 for Se. A line's dipole needn't follow from the mean Born charges, since their principal values run from −2.39 to −1.48 for Se."]}, "run_times": {"this_property": ["r²SCAN+rVV10 finite-difference Γ-point phonons with their ground state (14 atoms, 48 k-points): 3.0 min on 16 vCPUs (AMD EPYC).", "r²SCAN DFPT permittivity and Born charges with their ground state (14 atoms, 48 k-points, further k-points of its own for the field's response): 40 s on 16 vCPUs (AMD EPYC).", "Together these used 59 vCPU-minutes."]}}